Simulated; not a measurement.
{"material": "amorphous SiO₂/largely crystalline HfO₂ with an oxide layer of 75% Gd and 25% Be", "family": "dipole layers between amorphous silica and largely crystalline hafnia", "design": {"dopant": "Be", "codopant": "Gd", "share": 75}, "added_cations_1e14_per_cm2": {"Be": 1.81, "Gd": 5.44}, "method": "Learned potentials made this structure. NEP89 quenched the two films, and PET-MAD relaxed them, and then, with every mass set to 25 u, melted the middle of the stack at 5000 K, held it at 3200 K for 4.5 ps, cooled it to 1400 K in 9 ps and then to 100 K, and relaxed it. r²SCAN in VASP at 420 eV (PAW, Γ point, dipole correction) then relaxed it for up to 12 steps, towards 0.12 eV/Å. Atoms tagged 0 stayed where the potentials put them, and those tagged 2 moved as one body. A threshold shift is the vacuum step of a blank, which is the same stack with a layer of HfO₂, less this stack's. The learned potential is poor for open 4f shells, so it melted Y in place of Gd, and only the DFT relaxation tells the two apart. There Gd is trivalent, with its 4f electrons held in the core, so their levels are left out of the gap. Our DFT code has no PAW file of Eu, Gd or Yb with 4f in the core, so VASP calculated these cells. The undoped ones are our DFT code's.", "check_against_measurements": "This method missed its check: for six elements, differences between mean shifts were 0.32 V off, where 0.25 was allowed and predicting no change gives 0.44. That supports a large change's direction, and not its size. The other quantities are unchecked. No measured shift was compared for Be. Measured with Gd alone, in other stacks: about −0.35 V from a cap of unknown dose, though +0.11 V without the gate's silicon overlayer (Caraveo-Frescas et al., Applied Physics Letters, 2012).", "limits": "There is no silicon channel, gate metal or fixed charge, and the layer was put at the interface by hand. The potentials have no explicit long-range electrostatics. PET-MAD's energies favour large dipoles more than r²SCAN's do, so it probably exaggerates differences between layers. The slab's free faces can set its gap. The melt's height is fixed by an assumed volume for each oxide, which the added thickness mostly repeats.", "note": "This is one small glass. Its step scatters from glass to glass by 0.6 to 1.2 V, depending on the layer, so only the mean of many is a prediction. A state's shares are of its weight inside VASP's PAW spheres, and another division would give other shares.", "zero_of_the_shifts": "The blank only adds HfO₂ to HfO₂, which should shift nothing, yet its vacuum step lies 0.26 ± 0.05 V from that of the stack with no layer, for an unknown cause. So the zero of these shifts is unsure by about that much, and those from the blank were mostly more negative than the measured ones.", "threshold_shift_of_all_cells_V": {"mean": -0.339, "standard_error": 0.062, "cells": 125, "mean_from_the_stack_with_no_layer": -0.072}, "r2SCAN": {"vacuum_step_hafnia_less_silica_eV": -1.478, "slab_gap_eV": 4.417, "highest_filled_state_shares": {"O": 0.93, "Si": 0.01, "Hf": 0.05, "Gd": 0.01, "Be": 0.0}, "lowest_empty_state_shares": {"O": 0.15, "Si": 0.0, "Hf": 0.84, "Gd": 0.0, "Be": 0.0}, "threshold_shift_V": 0.376, "largest_force_left_eV_per_angstrom": 0.074, "dopants": {"Be": {"effective_coordination_number": 2.97, "oxygen_bond_angstrom": 1.569, "share_of_its_oxygens_on_Si": 0.2, "share_of_its_oxygens_on_Hf": 0.8}, "Gd": {"effective_coordination_number": 5.58, "oxygen_bond_angstrom": 2.301, "share_of_its_oxygens_on_Si": 0.5, "share_of_its_oxygens_on_Hf": 0.67}}, "Si_O_Si_bridges": 41, "oxygens_on_one_Si": 14, "O_O_bonds": 0}, "structure_from_the_learned_potentials": {"cell_angstrom": [10.5, 10.5, 29.0], "elements": "O Si O Si O O Si Si O Si O Si O O O O Si O O O O Si Si O O O Si O O O O O Si O O O O Si O O O O Si O O Si Si Si O O O Si O O Si O O O O O O Si Si O O O O O Si Si Si Si O O O O O Hf O Hf O Hf O O O O Hf O O O Hf O O O Hf Hf O O O O O Hf O O O Hf O O O O O Hf Hf Hf Hf Hf Hf O O Hf O O O O Hf Hf O Hf O O Hf O Hf O O O O Hf Hf Hf O O O O Gd O O O O Gd O O Gd Be O Be Gd O O Gd Gd O O", "tags": "1100011110000011101010000110011010101000100101000000110010011111111111001212111211112212122112111112212212221221121221222122121222221111221212111111111111111111111", "positions_angstrom": [[2.327, 9.603, 10.894], [8.407, 2.269, 10.638], [5.775, 4.204, 5.631], [0.482, 7.724, 6.274], [7.397, 4.171, 7.641], [3.077, 3.829, 10.051], [7.066, 0.003, 11.596], [6.513, 8.909, 14.773], [6.679, 5.482, 13.639], [7.151, 4.893, 6.194], [1.87, 5.605, 8.509], [2.647, 4.184, 8.52], [4.549, 8.046, 6.532], [10.038, 4.964, 7.506], [7.104, 2.605, 9.729], [5.699, 6.327, 11.343], [5.781, 7.187, 9.968], [0.224, 9.252, 5.73], [7.335, 7.747, 9.912], [6.677, 8.81, 7.645], [4.509, 1.878, 13.656], [1.114, 0.074, 6.182], [10.056, 5.0, 5.874], [2.691, 8.866, 8.435], [0.391, 0.531, 7.55], [0.894, 3.311, 11.102], [2.491, 3.137, 11.396], [0.072, 7.45, 7.85], [1.223, 1.496, 5.401], [10.286, 5.633, 10.05], [0.582, 0.133, 12.837], [8.544, 4.627, 5.37], [3.031, 8.424, 9.993], [0.797, 4.043, 5.394], [3.158, 1.654, 11.438], [3.434, 2.932, 5.685], [4.693, 8.401, 10.07], [5.918, 7.465, 7.163], [4.088, 4.281, 7.784], [10.306, 6.548, 5.392], [2.213, 1.376, 15.231], [8.363, 1.619, 7.736], [0.286, 5.98, 8.53], [3.259, 10.155, 13.198], [2.669, 10.062, 6.236], [7.127, 5.177, 15.187], [9.507, 0.617, 8.358], [7.537, 9.067, 8.99], [5.611, 6.534, 8.455], [2.092, 7.518, 6.222], [8.942, 9.605, 8.463], [4.738, 3.371, 6.588], [9.531, 1.342, 9.877], [7.066, 10.278, 9.991], [7.131, 2.637, 8.125], [1.788, 3.089, 7.648], [0.041, 5.247, 12.655], [5.706, 2.26, 7.358], [6.842, 6.506, 6.226], [5.198, 8.584, 15.656], [8.097, 9.596, 12.411], [1.823, 9.693, 12.449], [5.706, 6.596, 12.962], [2.55, 7.05, 10.643], [2.749, 3.885, 12.842], [6.316, 8.043, 13.392], [1.273, 3.6, 15.995], [5.49, 0.179, 11.926], [4.141, 0.865, 12.474], [10.283, 4.491, 11.232], [1.808, 2.898, 6.01], [3.081, 8.616, 6.87], [7.365, 4.532, 18.066], [2.008, 9.006, 23.626], [2.619, 8.907, 16.271], [5.508, 9.004, 23.622], [1.537, 8.079, 19.34], [0.278, 1.638, 15.91], [7.948, 10.164, 17.797], [3.759, 2.607, 23.188], [1.943, 5.433, 19.94], [2.11, 4.409, 17.794], [5.58, 0.233, 20.012], [4.077, 8.526, 18.822], [3.761, 4.077, 21.797], [7.26, 4.075, 21.806], [3.236, 3.042, 14.821], [2.017, 6.564, 23.571], [8.878, 2.362, 19.563], [0.258, 4.079, 21.81], [7.258, 2.602, 23.193], [9.911, 2.795, 14.308], [3.712, 3.37, 18.556], [9.008, 6.562, 23.578], [3.582, 6.818, 19.548], [9.242, 3.898, 18.306], [2.119, 0.444, 19.895], [2.997, 6.22, 17.742], [3.701, 4.52, 16.137], [2.012, 3.755, 23.618], [7.262, 1.35, 21.607], [4.088, 1.52, 19.364], [3.767, 6.605, 21.612], [0.251, 1.353, 21.612], [0.172, 5.407, 17.847], [5.511, 5.194, 22.094], [0.256, 9.325, 21.812], [7.261, 6.603, 21.616], [8.0, 8.617, 15.41], [3.757, 9.325, 21.806], [9.006, 3.754, 23.626], [10.497, 4.751, 14.706], [0.261, 1.276, 19.437], [3.76, 7.856, 23.199], [0.186, 6.648, 19.476], [0.258, 7.858, 23.206], [9.008, 5.195, 22.102], [9.044, 7.821, 18.933], [5.51, 1.311, 23.558], [7.259, 7.855, 23.202], [3.757, 1.35, 21.606], [9.129, 10.369, 19.946], [7.261, 9.322, 21.808], [5.51, 6.561, 23.572], [2.402, 9.471, 18.132], [0.257, 2.607, 23.196], [6.474, 0.065, 14.734], [5.509, 10.438, 22.089], [0.26, 6.606, 21.62], [9.006, 9.006, 23.63], [2.007, 10.442, 22.095], [5.506, 3.753, 23.619], [5.464, 3.762, 17.123], [9.287, 0.273, 15.314], [6.885, 3.557, 15.422], [9.081, 5.319, 19.986], [2.007, 1.315, 23.563], [9.007, 10.442, 22.096], [7.337, 1.029, 19.341], [2.011, 5.195, 22.096], [0.833, 3.026, 18.764], [9.005, 1.312, 23.569], [1.564, 5.995, 14.78], [6.0, 2.23, 18.501], [4.126, 0.101, 15.577], [8.736, 5.474, 15.308], [5.301, 5.756, 19.828], [4.197, 6.505, 13.554], [9.268, 2.574, 16.851], [3.666, 6.909, 15.762], [1.272, 8.26, 13.026], [0.615, 0.359, 17.648], [7.847, 1.878, 14.399], [8.326, 9.902, 16.281], [6.02, 5.788, 16.224], [8.833, 9.314, 18.816], [2.189, 6.273, 12.616], [3.702, 0.499, 17.766], [4.69, 2.262, 16.068], [9.729, 9.18, 13.688], [7.267, 6.372, 19.244], [8.894, 3.689, 11.215], [7.745, 1.521, 11.961]]}, "structure_after_r2SCAN": {"cell_angstrom": [10.5, 10.5, 29.0], "elements": "O Si O Si O O Si Si O Si O Si O O O O Si O O O O Si Si O O O Si O O O O O Si O O O O Si O O O O Si O O Si Si Si O O O Si O O Si O O O O O O Si Si O O O O O Si Si Si Si O O O O O Hf O Hf O Hf O O O O Hf O O O Hf O O O Hf Hf O O O O O Hf O O O Hf O O O O O Hf Hf Hf Hf Hf Hf O O Hf O O O O Hf Hf O Hf O O Hf O Hf O O O O Hf Hf Hf O O O O Gd O O O O Gd O O Gd Be O Be Gd O O Gd Gd O O", "tags": "1100011110000011101010000110011010101000100101000000110010011111111111001212111211112212122112111112212212221221121221222122121222221111221212111111111111111111111", "positions_angstrom": [[2.332, 9.605, 10.852], [8.383, 2.253, 10.625], [5.775, 4.204, 5.631], [0.482, 7.724, 6.274], [7.397, 4.171, 7.641], [3.072, 3.831, 10.046], [7.034, -0.011, 11.529], [6.488, 8.896, 14.614], [6.691, 5.562, 13.61], [7.151, 4.893, 6.194], [1.87, 5.605, 8.509], [2.647, 4.184, 8.52], [4.549, 8.046, 6.532], [10.038, 4.964, 7.506], [7.078, 2.598, 9.723], [5.698, 6.258, 11.273], [5.787, 7.182, 9.952], [0.224, 9.252, 5.73], [7.342, 7.752, 9.916], [6.677, 8.81, 7.645], [4.496, 1.876, 13.551], [1.114, 0.074, 6.182], [10.056, 5.0, 5.874], [2.691, 8.866, 8.435], [0.391, 0.531, 7.55], [0.859, 3.323, 11.04], [2.444, 3.096, 11.342], [0.072, 7.45, 7.85], [1.223, 1.496, 5.401], [10.269, 5.64, 10.046], [0.586, 0.114, 12.808], [8.544, 4.627, 5.37], [3.054, 8.434, 9.969], [0.797, 4.043, 5.394], [3.105, 1.618, 11.361], [3.434, 2.932, 5.685], [4.712, 8.406, 10.069], [5.918, 7.465, 7.163], [4.088, 4.281, 7.784], [10.306, 6.548, 5.392], [2.2, 1.366, 15.042], [8.363, 1.619, 7.736], [0.286, 5.98, 8.53], [3.267, 10.134, 13.127], [2.669, 10.062, 6.236], [7.104, 5.224, 15.156], [9.507, 0.617, 8.358], [7.537, 9.067, 8.99], [5.611, 6.534, 8.455], [2.092, 7.518, 6.222], [8.942, 9.605, 8.463], [4.738, 3.371, 6.588], [9.522, 1.337, 9.878], [7.028, 10.307, 9.92], [7.131, 2.637, 8.125], [1.788, 3.089, 7.648], [-0.026, 5.229, 12.637], [5.706, 2.26, 7.358], [6.842, 6.506, 6.226], [5.2, 8.567, 15.524], [8.076, 9.536, 12.267], [1.825, 9.677, 12.402], [5.676, 6.588, 12.872], [2.562, 7.044, 10.559], [2.706, 3.829, 12.787], [6.222, 8.081, 13.217], [1.294, 3.533, 15.845], [5.459, 0.164, 11.838], [4.119, 0.853, 12.381], [10.232, 4.484, 11.214], [1.808, 2.898, 6.01], [3.081, 8.616, 6.87], [7.314, 4.415, 17.882], [1.928, 8.992, 23.34], [2.521, 8.929, 16.058], [5.428, 8.989, 23.336], [1.494, 8.048, 19.117], [0.284, 1.589, 15.657], [7.868, 10.175, 17.552], [3.679, 2.592, 22.902], [1.854, 5.407, 19.689], [2.048, 4.376, 17.633], [5.502, 0.184, 19.751], [4.01, 8.486, 18.488], [3.681, 4.061, 21.511], [7.18, 4.06, 21.52], [3.232, 3.045, 14.713], [1.937, 6.548, 23.285], [8.805, 2.313, 19.279], [0.178, 4.064, 21.524], [7.178, 2.587, 22.907], [9.942, 2.797, 14.118], [3.616, 3.335, 18.389], [8.928, 6.548, 23.292], [3.486, 6.831, 19.294], [9.206, 3.862, 18.07], [2.022, 0.403, 19.66], [2.86, 6.194, 17.545], [3.715, 4.532, 15.993], [1.932, 3.74, 23.332], [7.182, 1.335, 21.321], [4.016, 1.499, 19.16], [3.687, 6.59, 21.326], [0.171, 1.338, 21.326], [0.115, 5.373, 17.583], [5.431, 5.179, 21.808], [0.176, 9.31, 21.526], [7.181, 6.588, 21.33], [7.974, 8.572, 15.233], [3.677, 9.31, 21.52], [8.926, 3.739, 23.34], [10.485, 4.725, 14.675], [0.174, 1.25, 19.193], [3.68, 7.841, 22.913], [0.106, 6.635, 19.201], [0.178, 7.843, 22.92], [8.928, 5.18, 21.816], [9.024, 7.834, 18.635], [5.43, 1.296, 23.272], [7.179, 7.84, 22.916], [3.677, 1.335, 21.32], [9.049, 10.346, 19.69], [7.181, 9.307, 21.522], [5.43, 6.546, 23.286], [2.311, 9.47, 17.914], [0.177, 2.592, 22.91], [6.497, 0.052, 14.606], [5.429, 10.424, 21.803], [0.18, 6.59, 21.334], [8.926, 8.991, 23.344], [1.927, 10.427, 21.809], [5.426, 3.738, 23.333], [5.4, 3.756, 17.015], [9.272, 0.246, 15.138], [6.772, 3.616, 15.322], [9.017, 5.326, 19.698], [1.927, 1.3, 23.277], [8.927, 10.427, 21.81], [7.252, 1.005, 19.111], [1.932, 5.18, 21.81], [0.736, 3.005, 18.557], [8.925, 1.297, 23.283], [1.525, 5.963, 14.7], [5.899, 2.233, 18.366], [4.122, 0.099, 15.427], [8.718, 5.446, 15.274], [5.201, 5.73, 19.521], [4.169, 6.45, 13.442], [9.248, 2.598, 16.56], [3.599, 6.943, 15.629], [1.294, 8.226, 12.936], [0.543, 0.343, 17.413], [7.829, 1.94, 14.329], [8.268, 9.902, 16.061], [6.059, 5.878, 16.238], [8.772, 9.316, 18.543], [2.154, 6.208, 12.496], [3.598, 0.49, 17.582], [4.662, 2.253, 15.96], [9.702, 9.089, 13.562], [7.162, 6.375, 18.839], [8.848, 3.682, 11.194], [7.715, 1.493, 11.928]]}, "run_times": ["melt and quench of 2 cells with the learned potential PET-MAD, 64 runs (163 atoms): 2,070 to 7,181 s each on 4 vCPUs (AMD EPYC, Intel Xeon).", "r²SCAN relaxation in VASP, 127 runs (163 atoms): 736 to 7,932 s each on 16 vCPUs (AMD EPYC, Intel Xeon).", "HSE06 single point in VASP, 4 runs (163 atoms): 1,262 to 3,246 s each on 16 vCPUs (AMD EPYC)."]}